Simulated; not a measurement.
{"material": "amorphous Sc₀.₉Zr₀.₁O₁.₅₅ on Si", "family": "amorphous insulators on silicon, germanium and other cubic channels", "design": {"channel": "Si", "host": "Sc", "guest": "Zr", "share": 0.1, "nitrogen": 0}, "what": "one periodic stack of partly crystallised Sc₀.₉Zr₀.₁O₁.₅₅ and Si(001), with two interfaces", "formula": "Sc42Zr5O89Si88", "method": "A stack is periodic, with two abrupt interfaces on Si(001), and has no native oxide, interlayer, hydrogen or fixed charge. The insulator has just enough extra anions to take the electrons of the faces' cut bonds. The insulator was melted and quenched between the faces by the learned potential PET-MAD, with every mass set to 25 u, under restraints that keep the channel whole, its back bonds free of anions, the anions apart and the film unpolarised. Then r²SCAN relaxed it for up to about eight steps at one k-point, with the channel's inner planes held, and lined up the two sides by the potentials at their atoms. The insulator's edges are medians over 6 cells of the glass alone, which PET-MAD quenched and r²SCAN relaxed. They are from PBE0 with 1/ε∞ of exact exchange, in one snapshot of PET-MAD's zero-point and 300 K vibrations. The channel's edges are HSE06's at r²SCAN's lattice, with the valence edge raised as spin–orbit coupling raises r²SCAN's. The code is our DFT code, but for the channel's lattice and spin–orbit shift and the glass's ε∞, which are VASP's.", "check_against_measurements": {"summary": "This method failed its check, against internal photoemission from one group on 12 channels and photoemission from seven groups on silicon. Between channels, a change in the insulator's conduction edge over the channel's valence edge was 0.68 eV off (root mean square), where 0.5 was allowed and predicting no change gives 0.70. A change of insulator was 0.69 eV off for electrons, against 0.64, and 0.87 for holes, against 0.92. Without silica, both were about twice as far off as predicting no change. Against internal photoemission, the conduction edges of insulators other than silica lay 0.5 eV too low on silicon, on average, and 0.5 eV too high on germanium. Barriers for holes were 0.7 eV too high on average, and Al₂O₃'s and HfO₂'s on silicon 0.9 to 2.3 eV too high. Nine of the alloy channels weren't compared, SiGe among them. The channel's gap, which the barrier for electrons subtracts, is unchecked, as are the density, the permittivity and the bonds.", "properties": {}}, "caveats": ["The potential feels no long-range field, and it sets where the ions near the interface end up, and so the interface's dipole. Melting eight pairs again in r²SCAN moved their mean barriers by up to 0.7 eV, and the standard errors leave that out.", "A stack has a gap if r²SCAN gives it over 0.3 eV at its one k-point. The others are averaged in, and the mean is unsound if they are the majority.", "By our own rule, a cell is partly crystallised if its cations' strongest Bragg peak is over half a perfect crystal's. Glassy ones have 0.15 to 0.4 of it, and some lie between.", "The hybrid's gaps of these glasses can miss those of real films by about 2 eV either way. Silica's is 9.9 eV against a measured 8.9 (Afanas'ev and Stesmans, 2000)."], "against_photoemission": "This very pair wasn't compared. In the check's Sc₂O₃ on Si, the insulator's conduction edge over the channel's valence edge is 0.33 eV below one group's measured value, and the barrier for holes is 0.51 eV above what follows from that group's gap of the insulator. This design may miss by another amount.", "this_stack": {"electron_barrier_ev": 1.288, "hole_barrier_ev": 3.419, "r2scan_gap_at_one_k_point_ev": 1.214}, "mean_of_all_stacks": {"electron_barrier_ev": 1.635, "hole_barrier_ev": 3.072, "percent_with_a_gap": 100.0}, "partly_crystallised": true, "strongest_bragg_peak_of_the_cations": 0.545, "mean_atom_of_the_channel_faces": {"bonds_to_insulator_anions": 2.0, "bonds_to_insulator_cations": 0.0, "bonds_along_the_face": 0.0, "share_with_under_four_bonds": 0.0}, "largest_force_left_ev_angstrom": 0.108, "quench_ps": 13.8, "structure_from_learned_potential": {"lattice_angstrom": [[10.88, 0.0, 0.0], [0.0, 10.88, 0.0], [0.0, 0.0, 31.35]], "sites_fractional": [["Si", 0.0292, 0.0217, 0.4395], ["Si", 0.237, 0.2317, 0.4388], ["Si", 0.0255, 0.5093, 0.4327], ["Si", 0.2274, 0.7196, 0.4386], ["Si", 0.5139, 0.0152, 0.4346], ["Si", 0.725, 0.2165, 0.437], ["Si", 0.5246, 0.5174, 0.4285], ["Si", 0.7398, 0.7305, 0.434], ["Si", 0.1323, 0.3684, 0.3909], ["Si", 0.3739, 0.1249, 0.3921], ["Si", 0.1297, 0.8745, 0.3951], ["Si", 0.373, 0.6254, 0.3912], ["Si", 0.6304, 0.3663, 0.3908], ["Si", 0.88, 0.1214, 0.3945], ["Si", 0.6273, 0.8746, 0.3921], ["Si", 0.881, 0.6212, 0.3912], ["Si", 0.9984, 0.2498, 0.3485], ["Si", 0.2512, 0.9977, 0.3486], ["Si", 0.0022, 0.7533, 0.3488], ["Si", 0.2513, 0.4978, 0.3473], ["Si", 0.4975, 0.249, 0.3476], ["Si", 0.7533, 0.9998, 0.3486], ["Si", 0.4996, 0.752, 0.3479], ["Si", 0.7526, 0.498, 0.3476], ["Si", 0.125, 0.125, 0.3037], ["Si", 0.375, 0.375, 0.3037], ["Si", 0.125, 0.625, 0.3037], ["Si", 0.375, 0.875, 0.3037], ["Si", 0.625, 0.125, 0.3037], ["Si", 0.875, 0.375, 0.3037], ["Si", 0.625, 0.625, 0.3037], ["Si", 0.875, 0.875, 0.3037], ["Si", 0.0, 0.0, 0.2603], ["Si", 0.25, 0.25, 0.2603], ["Si", 0.0, 0.5, 0.2603], ["Si", 0.25, 0.75, 0.2603], ["Si", 0.5, 0.0, 0.2603], ["Si", 0.75, 0.25, 0.2603], ["Si", 0.5, 0.5, 0.2603], ["Si", 0.75, 0.75, 0.2603], ["Si", 0.125, 0.375, 0.2169], ["Si", 0.375, 0.125, 0.2169], ["Si", 0.125, 0.875, 0.2169], ["Si", 0.375, 0.625, 0.2169], ["Si", 0.625, 0.375, 0.2169], ["Si", 0.875, 0.125, 0.2169], ["Si", 0.625, 0.875, 0.2169], ["Si", 0.875, 0.625, 0.2169], ["Si", 0.0, 0.25, 0.1735], ["Si", 0.25, 0.0, 0.1735], ["Si", 0.0, 0.75, 0.1735], ["Si", 0.25, 0.5, 0.1735], ["Si", 0.5, 0.25, 0.1735], ["Si", 0.75, 0.0, 0.1735], ["Si", 0.5, 0.75, 0.1735], ["Si", 0.75, 0.5, 0.1735], ["Si", 0.125, 0.125, 0.1301], ["Si", 0.375, 0.375, 0.1301], ["Si", 0.125, 0.625, 0.1301], ["Si", 0.375, 0.875, 0.1301], ["Si", 0.625, 0.125, 0.1301], ["Si", 0.875, 0.375, 0.1301], ["Si", 0.625, 0.625, 0.1301], ["Si", 0.875, 0.875, 0.1301], ["Si", 0.9964, 0.0057, 0.0859], ["Si", 0.2462, 0.2546, 0.0844], ["Si", 0.0047, 0.4993, 0.084], ["Si", 0.2499, 0.7458, 0.0879], ["Si", 0.5002, 0.0069, 0.0877], ["Si", 0.7484, 0.2469, 0.0846], ["Si", 0.5022, 0.4992, 0.086], ["Si", 0.7538, 0.746, 0.0872], ["Si", 0.1273, 0.3781, 0.0354], ["Si", 0.3822, 0.1366, 0.0431], ["Si", 0.1262, 0.8746, 0.0472], ["Si", 0.3727, 0.6218, 0.0432], ["Si", 0.6231, 0.3729, 0.0411], ["Si", 0.8709, 0.1246, 0.0377], ["Si", 0.6302, 0.8801, 0.0481], ["Si", 0.8792, 0.6266, 0.0412], ["Si", 0.9759, 0.2686, 0.9922], ["Si", 0.2744, 0.9829, 0.0086], ["Si", 0.9844, 0.7802, 0.0004], ["Si", 0.2743, 0.4948, 0.9916], ["Si", 0.4779, 0.2783, 0.9932], ["Si", 0.7596, 0.9719, 0.9962], ["Si", 0.4865, 0.7732, 0.0089], ["Si", 0.7704, 0.4785, 0.0005], ["O", 0.507, 0.239, 0.5471], ["O", 0.0036, 0.2176, 0.944], ["Sc", 0.5045, 0.917, 0.9322], ["Sc", 0.278, 0.0141, 0.8484], ["O", 0.9328, 0.054, 0.8775], ["O", 0.1211, 0.617, 0.4491], ["O", 0.7781, 0.7604, 0.4829], ["O", 0.7624, 0.2571, 0.4856], ["Sc", 0.6686, 0.7254, 0.6757], ["O", 0.012, 0.2028, 0.8063], ["O", 0.728, 0.0187, 0.6794], ["Sc", 0.5138, 0.1938, 0.8872], ["O", 0.8647, 0.5124, 0.7188], ["O", 0.6176, 0.3401, 0.6301], ["O", 0.8574, 0.0521, 0.7665], ["O", 0.2712, 0.7474, 0.4877], ["O", 0.8158, 0.3104, 0.8522], ["O", 0.7719, 0.9798, 0.5552], ["O", 0.1599, 0.9133, 0.888], ["O", 0.2498, 0.8539, 0.6756], ["Sc", 0.746, 0.7104, 0.8207], ["O", 0.5273, 0.2177, 0.9498], ["Sc", 0.1782, 0.67, 0.5513], ["O", 0.1789, 0.1718, 0.8777], ["Sc", 0.9463, 0.1877, 0.7331], ["O", 0.1099, 0.552, 0.776], ["O", 0.8295, 0.3139, 0.7658], ["Zr", 0.2482, 0.4556, 0.7448], ["O", 0.4332, 0.4475, 0.7602], ["O", 0.4924, 0.4811, 0.4777], ["O", 0.055, 0.7497, 0.9561], ["O", 0.6896, 0.9885, 0.9502], ["Sc", 0.4814, 0.212, 0.6086], ["Sc", 0.4807, 0.2436, 0.7582], ["O", 0.2212, 0.3505, 0.8023], ["O", 0.4235, 0.0357, 0.8917], ["O", 0.8763, 0.8785, 0.9854], ["O", 0.2015, 0.0329, 0.968], ["O", 0.1403, 0.6175, 0.6126], ["O", 0.0263, 0.6996, 0.6818], ["O", 0.8182, 0.6709, 0.8823], ["O", 0.7118, 0.5307, 0.9577], ["O", 0.626, 0.5896, 0.6309], ["O", 0.3085, 0.2667, 0.7266], ["Sc", 0.2439, 0.1966, 0.6715], ["Sc", 0.4816, 0.6725, 0.5954], ["O", 0.1319, 0.1277, 0.4524], ["O", 0.5348, 0.8332, 0.719], ["Sc", 0.1964, 0.1817, 0.7742], ["O", 0.3781, 0.6164, 0.8176], ["O", 0.6004, 0.0806, 0.7634], ["Sc", 0.6935, 0.1596, 0.5464], ["O", 0.6148, 0.8365, 0.8872], ["Zr", 0.708, 0.4473, 0.7468], ["Sc", 0.9743, 0.9946, 0.8142], ["Sc", 0.7375, 0.2001, 0.8094], ["O", 0.3742, 0.5821, 0.6427], ["Sc", 0.727, 0.4603, 0.5966], ["Zr", 0.1951, 0.7396, 0.9149], ["O", 0.5512, 0.8339, 0.6324], ["Sc", 0.9482, 0.6774, 0.7397], ["O", 0.6084, 0.3154, 0.7113], ["Sc", 0.9546, 0.6818, 0.6212], ["O", 0.2606, 0.4795, 0.555], ["O", 0.3728, 0.7881, 0.9065], ["O", 0.3014, 0.295, 0.4791], ["O", 0.066, 0.3349, 0.736], ["Sc", 0.2326, 0.3433, 0.8638], ["Sc", 0.9845, 0.4152, 0.6751], ["Zr", 0.466, 0.752, 0.8514], ["Sc", 0.5168, 0.462, 0.6642], ["O", 0.1115, 0.0991, 0.7141], ["O", 0.3754, 0.0895, 0.6431], ["Sc", 0.9935, 0.3971, 0.7921], ["O", 0.5493, 0.7502, 0.5379], ["O", 0.3733, 0.3363, 0.6408], ["Sc", 0.2061, 0.7019, 0.7966], ["Sc", 0.7237, 0.948, 0.7381], ["O", 0.0492, 0.415, 0.8628], ["Sc", 0.7063, 0.9373, 0.616], ["O", 0.6305, 0.6231, 0.4435], ["O", 0.1762, 0.4906, 0.6853], ["O", 0.4169, 0.348, 0.8688], ["O", 0.4527, 0.9609, 0.4772], ["O", 0.5959, 0.5762, 0.7096], ["O", 0.5238, 0.5125, 0.5598], ["Sc", 0.2126, 0.6761, 0.6738], ["Sc", 0.8838, 0.8595, 0.5231], ["O", 0.3023, 0.6551, 0.737], ["Sc", 0.175, 0.9319, 0.7302], ["O", 0.7875, 0.7721, 0.7334], ["O", 0.3734, 0.3836, 0.9811], ["Sc", 0.6183, 0.5985, 0.513], ["O", 0.5573, 0.7465, 0.9643], ["O", 0.0023, 0.7496, 0.5578], ["O", 0.6621, 0.1048, 0.8608], ["O", 0.8759, 0.2602, 0.679], ["O", 0.8031, 0.7867, 0.6331], ["O", 0.9775, 0.4426, 0.475], ["Sc", 0.0938, 0.0578, 0.92], ["Sc", 0.9617, 0.2473, 0.874], ["Sc", 0.9659, 0.5844, 0.862], ["O", 0.8268, 0.8788, 0.8289], ["O", 0.2387, 0.5711, 0.9488], ["O", 0.3743, 0.1274, 0.8032], ["O", 0.1534, 0.0115, 0.7961], ["O", 0.388, 0.8867, 0.9904], ["O", 0.6376, 0.5667, 0.7905], ["Sc", 0.4916, 0.6606, 0.7547], ["O", 0.8748, 0.3782, 0.9861], ["Sc", 0.7094, 0.2048, 0.6657], ["O", 0.0763, 0.804, 0.7654], ["Sc", 0.4633, 0.9594, 0.775], ["Zr", 0.2363, 0.4498, 0.6186], ["Sc", 0.7587, 0.9667, 0.8819], ["Sc", 0.5018, 0.4673, 0.8265], ["Sc", 0.6666, 0.6583, 0.9186], ["O", 0.9731, 0.9603, 0.4819], ["O", 0.6379, 0.1132, 0.6092], ["O", 0.3208, 0.7658, 0.5715], ["O", 0.5981, 0.3181, 0.8012], ["Sc", 0.8628, 0.381, 0.5168], ["O", 0.7985, 0.2916, 0.5686], ["O", 0.3484, 0.002, 0.729], ["O", 0.5731, 0.8015, 0.8], ["Sc", 0.4167, 0.9247, 0.6729], ["O", 0.1317, 0.6715, 0.8605], ["O", 0.891, 0.5921, 0.8048], ["O", 0.8928, 0.5066, 0.6256], ["Sc", 0.404, 0.3851, 0.5229], ["O", 0.1259, 0.3084, 0.6373], ["O", 0.5656, 0.5981, 0.8704], ["O", 0.339, 0.8585, 0.8154], ["O", 0.6211, 0.1131, 0.4501], ["Sc", 0.4031, 0.8384, 0.5192], ["O", 0.7704, 0.524, 0.5365]]}, "structure_after_r2scan": {"lattice_angstrom": [[10.88, 0.0, 0.0], [0.0, 10.88, 0.0], [0.0, 0.0, 31.35]], "sites_fractional": [["Si", 0.0263, 0.0217, 0.4384], ["Si", 0.234, 0.2308, 0.4376], ["Si", 0.0214, 0.5084, 0.4322], ["Si", 0.2235, 0.7185, 0.4372], ["Si", 0.5126, 0.014, 0.434], ["Si", 0.7225, 0.2164, 0.4362], ["Si", 0.5216, 0.5169, 0.4275], ["Si", 0.7368, 0.7302, 0.4328], ["Si", 0.1298, 0.3686, 0.3909], ["Si", 0.3724, 0.1241, 0.3922], ["Si", 0.1276, 0.8745, 0.3948], ["Si", 0.3706, 0.6252, 0.3908], ["Si", 0.6283, 0.3661, 0.3906], ["Si", 0.8779, 0.1221, 0.3942], ["Si", 0.6258, 0.8745, 0.3917], ["Si", 0.8787, 0.6212, 0.391], ["Si", 0.9977, 0.2493, 0.348], ["Si", 0.2503, 0.9972, 0.3482], ["Si", 0.0013, 0.7523, 0.3484], ["Si", 0.2496, 0.4969, 0.3469], ["Si", 0.4964, 0.2476, 0.3473], ["Si", 0.7523, 0.9997, 0.3482], ["Si", 0.499, 0.7512, 0.3476], ["Si", 0.7514, 0.4976, 0.3473], ["Si", 0.125, 0.125, 0.3037], ["Si", 0.375, 0.375, 0.3037], ["Si", 0.125, 0.625, 0.3037], ["Si", 0.375, 0.875, 0.3037], ["Si", 0.625, 0.125, 0.3037], ["Si", 0.875, 0.375, 0.3037], ["Si", 0.625, 0.625, 0.3037], ["Si", 0.875, 0.875, 0.3037], ["Si", 0.0, 0.0, 0.2603], ["Si", 0.25, 0.25, 0.2603], ["Si", 0.0, 0.5, 0.2603], ["Si", 0.25, 0.75, 0.2603], ["Si", 0.5, 0.0, 0.2603], ["Si", 0.75, 0.25, 0.2603], ["Si", 0.5, 0.5, 0.2603], ["Si", 0.75, 0.75, 0.2603], ["Si", 0.125, 0.375, 0.2169], ["Si", 0.375, 0.125, 0.2169], ["Si", 0.125, 0.875, 0.2169], ["Si", 0.375, 0.625, 0.2169], ["Si", 0.625, 0.375, 0.2169], ["Si", 0.875, 0.125, 0.2169], ["Si", 0.625, 0.875, 0.2169], ["Si", 0.875, 0.625, 0.2169], ["Si", 0.0, 0.25, 0.1735], ["Si", 0.25, 0.0, 0.1735], ["Si", 0.0, 0.75, 0.1735], ["Si", 0.25, 0.5, 0.1735], ["Si", 0.5, 0.25, 0.1735], ["Si", 0.75, 0.0, 0.1735], ["Si", 0.5, 0.75, 0.1735], ["Si", 0.75, 0.5, 0.1735], ["Si", 0.125, 0.125, 0.1301], ["Si", 0.375, 0.375, 0.1301], ["Si", 0.125, 0.625, 0.1301], ["Si", 0.375, 0.875, 0.1301], ["Si", 0.625, 0.125, 0.1301], ["Si", 0.875, 0.375, 0.1301], ["Si", 0.625, 0.625, 0.1301], ["Si", 0.875, 0.875, 0.1301], ["Si", 0.9952, 0.0055, 0.0855], ["Si", 0.2449, 0.2558, 0.0847], ["Si", 0.0029, 0.5005, 0.0841], ["Si", 0.248, 0.747, 0.0876], ["Si", 0.4993, 0.0076, 0.0877], ["Si", 0.7463, 0.2486, 0.0846], ["Si", 0.5007, 0.5001, 0.086], ["Si", 0.7523, 0.7477, 0.0873], ["Si", 0.1247, 0.3787, 0.0355], ["Si", 0.3789, 0.1363, 0.0433], ["Si", 0.1228, 0.8738, 0.0461], ["Si", 0.3701, 0.6219, 0.043], ["Si", 0.6205, 0.3744, 0.0405], ["Si", 0.867, 0.1245, 0.0376], ["Si", 0.6276, 0.8797, 0.0477], ["Si", 0.8756, 0.6276, 0.0412], ["Si", 0.9716, 0.2708, 0.9937], ["Si", 0.2706, 0.9839, 0.0083], ["Si", 0.9788, 0.7795, 0.9998], ["Si", 0.2713, 0.4942, 0.992], ["Si", 0.4735, 0.2781, 0.9942], ["Si", 0.7558, 0.9721, 0.9959], ["Si", 0.4837, 0.7727, 0.0088], ["Si", 0.7677, 0.481, 0.0], ["O", 0.5001, 0.2363, 0.5467], ["O", 0.9999, 0.2198, 0.9451], ["Sc", 0.4951, 0.9168, 0.9325], ["Sc", 0.266, 0.0094, 0.8503], ["O", 0.9214, 0.0601, 0.879], ["O", 0.1171, 0.6165, 0.4483], ["O", 0.7726, 0.7597, 0.4824], ["O", 0.7596, 0.2568, 0.4852], ["Sc", 0.6526, 0.7209, 0.6739], ["O", 0.0021, 0.2007, 0.8067], ["O", 0.7196, 0.0163, 0.6796], ["Sc", 0.5056, 0.194, 0.8881], ["O", 0.8517, 0.5119, 0.7171], ["O", 0.6062, 0.3365, 0.6297], ["O", 0.8455, 0.0569, 0.766], ["O", 0.2666, 0.7471, 0.4867], ["O", 0.8091, 0.3138, 0.8516], ["O", 0.7653, 0.9779, 0.5554], ["O", 0.1459, 0.9126, 0.8883], ["O", 0.2399, 0.8494, 0.6742], ["Sc", 0.7457, 0.7209, 0.8127], ["O", 0.5217, 0.2164, 0.9503], ["Sc", 0.1709, 0.6691, 0.5503], ["O", 0.1676, 0.1696, 0.8771], ["Sc", 0.9374, 0.1882, 0.7317], ["O", 0.1023, 0.5489, 0.7748], ["O", 0.8229, 0.3145, 0.7653], ["Zr", 0.238, 0.4505, 0.7439], ["O", 0.4221, 0.4402, 0.7606], ["O", 0.4898, 0.4819, 0.4771], ["O", 0.0432, 0.7436, 0.9545], ["O", 0.6847, 0.9884, 0.9496], ["Sc", 0.4722, 0.2077, 0.608], ["Sc", 0.4715, 0.2447, 0.7579], ["O", 0.2068, 0.3468, 0.8019], ["O", 0.4151, 0.0361, 0.8907], ["O", 0.8734, 0.8804, 0.9839], ["O", 0.2024, 0.034, 0.9664], ["O", 0.1304, 0.6134, 0.611], ["O", 0.0163, 0.6901, 0.6806], ["O", 0.8031, 0.6733, 0.8773], ["O", 0.7125, 0.5341, 0.9565], ["O", 0.6143, 0.5863, 0.6307], ["O", 0.2992, 0.2615, 0.7258], ["Sc", 0.2326, 0.195, 0.6704], ["Sc", 0.4724, 0.6676, 0.5935], ["O", 0.1283, 0.1279, 0.4518], ["O", 0.5315, 0.826, 0.7169], ["Sc", 0.1878, 0.1768, 0.7743], ["O", 0.3733, 0.6169, 0.8152], ["O", 0.5892, 0.08, 0.7625], ["Sc", 0.6849, 0.1572, 0.5453], ["O", 0.6039, 0.8375, 0.8867], ["Zr", 0.6977, 0.4463, 0.7474], ["Sc", 0.964, 0.0069, 0.816], ["Sc", 0.73, 0.2023, 0.8091], ["O", 0.3643, 0.5784, 0.6413], ["Sc", 0.7117, 0.457, 0.5941], ["Zr", 0.1866, 0.7357, 0.9148], ["O", 0.5423, 0.8304, 0.6309], ["Sc", 0.9451, 0.6697, 0.7403], ["O", 0.5988, 0.3133, 0.7107], ["Sc", 0.9448, 0.6788, 0.6199], ["O", 0.2585, 0.4795, 0.5542], ["O", 0.3619, 0.7915, 0.9054], ["O", 0.2971, 0.294, 0.4787], ["O", 0.0556, 0.334, 0.7353], ["Sc", 0.2221, 0.3402, 0.8638], ["Sc", 0.9712, 0.4166, 0.6737], ["Zr", 0.4596, 0.7509, 0.8517], ["Sc", 0.5055, 0.4577, 0.664], ["O", 0.1034, 0.0979, 0.7131], ["O", 0.3659, 0.0857, 0.6434], ["Sc", 0.9869, 0.3939, 0.793], ["O", 0.541, 0.7466, 0.5371], ["O", 0.3632, 0.3324, 0.6398], ["Sc", 0.1996, 0.6976, 0.7967], ["Sc", 0.7138, 0.9482, 0.739], ["O", 0.0408, 0.4151, 0.8627], ["Sc", 0.6993, 0.9348, 0.616], ["O", 0.6277, 0.6227, 0.4423], ["O", 0.1675, 0.485, 0.6839], ["O", 0.4063, 0.3432, 0.8666], ["O", 0.4517, 0.9601, 0.477], ["O", 0.5838, 0.572, 0.7096], ["O", 0.5261, 0.5087, 0.5593], ["Sc", 0.2035, 0.6708, 0.6732], ["Sc", 0.8788, 0.8605, 0.522], ["O", 0.2959, 0.6479, 0.7352], ["Sc", 0.1655, 0.9285, 0.7289], ["O", 0.7854, 0.7708, 0.7441], ["O", 0.371, 0.384, 0.9805], ["Sc", 0.6168, 0.5989, 0.5113], ["O", 0.5505, 0.7474, 0.9631], ["O", 0.9951, 0.7498, 0.5573], ["O", 0.6533, 0.1079, 0.8604], ["O", 0.8655, 0.2597, 0.6777], ["O", 0.7933, 0.7836, 0.6353], ["O", 0.9737, 0.442, 0.475], ["Sc", 0.0835, 0.057, 0.9217], ["Sc", 0.9502, 0.2509, 0.8773], ["Sc", 0.9537, 0.5852, 0.8622], ["O", 0.8186, 0.8879, 0.8289], ["O", 0.2343, 0.57, 0.9488], ["O", 0.3628, 0.1245, 0.802], ["O", 0.1416, 0.0069, 0.7958], ["O", 0.3846, 0.8867, 0.9907], ["O", 0.6284, 0.5694, 0.7905], ["Sc", 0.4817, 0.6604, 0.7544], ["O", 0.872, 0.3806, 0.9852], ["Sc", 0.6986, 0.2028, 0.6654], ["O", 0.0769, 0.7948, 0.7621], ["Sc", 0.451, 0.962, 0.7769], ["Zr", 0.2266, 0.4467, 0.6174], ["Sc", 0.7486, 0.9688, 0.8827], ["Sc", 0.4934, 0.4678, 0.8269], ["Sc", 0.6581, 0.6581, 0.9174], ["O", 0.9694, 0.9612, 0.4813], ["O", 0.6286, 0.1097, 0.6087], ["O", 0.3134, 0.7634, 0.5706], ["O", 0.5935, 0.3219, 0.7996], ["Sc", 0.8607, 0.3781, 0.5171], ["O", 0.7868, 0.2896, 0.5682], ["O", 0.3399, 0.9913, 0.7289], ["O", 0.5636, 0.8053, 0.7994], ["Sc", 0.4072, 0.92, 0.6723], ["O", 0.1224, 0.6694, 0.8599], ["O", 0.887, 0.5859, 0.8034], ["O", 0.8804, 0.505, 0.6241], ["Sc", 0.3998, 0.3839, 0.5214], ["O", 0.1158, 0.305, 0.6352], ["O", 0.5441, 0.5931, 0.8732], ["O", 0.3287, 0.8566, 0.816], ["O", 0.6192, 0.1128, 0.4496], ["Sc", 0.3968, 0.838, 0.5183], ["O", 0.767, 0.5217, 0.5354]]}, "definitions": "The barrier for holes is the channel's valence edge less the insulator's, and that for electrons is the insulator's conduction edge less the channel's. By our own rule, the glass's valence edge passes over one filled level for every 20 anions, which in oxides usually puts it 0.2 to 0.7 eV under the highest, and with nitrogen can put it further. Its conduction edge passes over up to as many empty levels that are spread over fewer than ten atoms.", "run_times": ["r²SCAN and HSE06 on the channel's crystal in our DFT code (8 atoms): 26 s on 16 vCPUs (Intel Xeon).", "melt, quench and vibrations of the glass with PET-MAD, 6 runs (102 atoms): 2,577 to 2,705 s each on 4 vCPUs (AMD EPYC).", "r²SCAN relaxation of the glass in our DFT code, 6 runs (102 atoms): 102 to 229 s each on 16 vCPUs (AMD EPYC, Intel Xeon).", "levels of the glass in our DFT code, once with HSE06 and twice with dielectric-dependent PBE0, 6 runs (102 atoms): 208 to 728 s each on 16 vCPUs (AMD EPYC, Intel Xeon).", "melt and quench of the insulator on the channel with PET-MAD, 10 runs (224 atoms): 572 to 1,196 s each on 16 vCPUs (AMD EPYC, Intel Xeon).", "r²SCAN relaxation of the stack in our DFT code, 10 runs (224 atoms): 102 to 228 s each on 16 vCPUs (AMD EPYC, Intel Xeon)."]}